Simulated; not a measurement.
{"formula": "CrZr2Se4", "space_group": "C2/m", "property": "plasma frequency and Fermi velocity", "method": {"name": "r²SCAN", "program": "The DFT code and BoltzTraP2 26.3.1", "known_error": "In our tests on 28 metals, its plasma frequencies missed the measured ones by 13% in the median and were mostly too high, most of all in the magnets Fe and FeSn, at 1.7 and 2.6 times the measured."}, "notes": ["BoltzTraP2 interpolated the bands from 188 irreducible k-points. The sums over the Fermi surface are at 300 K, without spin–orbit coupling. The plasma frequency is Drude's, unscreened. All electrons are taken to have one mean free path λ, which isn't calculated. Correlations that make electrons heavier are left out.", "These are the figures of the magnetic order that is given, and can change much with that order.", "The remaining notes are on the crystal's structure and ground state.", "Without a U, r²SCAN can turn an insulating sulfide or selenide with moments into a metal, as r²SCAN did GaV₄S₈ in our tests, though most such metals had no gap in HSE06 either.", "r²SCAN can give a metal moments that are too large, or that the real one lacks, and can choose the wrong order.", "r²SCAN puts the magnetic metals Cr, Fe and Co too low in energy beside many of their compounds, so this crystal's energy above the hull may be too high."], "values": {"plasma_frequency_eV": 2.3, "rms_fermi_velocity_1e5_m_per_s": 3.6, "resistivity_times_mean_free_path_1e-16_ohm_m2": 36.6, "lowest_plasma_frequency_eV": 1.33, "highest_plasma_frequency_eV": 2.78, "resistivity_times_mean_free_path_along_best_axis_1e-16_ohm_m2": 27.6, "resistivity_times_mean_free_path_along_worst_axis_1e-16_ohm_m2": 79.8}, "structure": {"cell": {"a": 14.355, "b": 3.745, "c": 6.473, "beta": 117}, "sites": [["Cr", "2a", 0, 0, 0], ["Zr", "4i", 0.2547, 0, 0.262], ["Se", "4i", 0.1188, 0, 0.4473], ["Se", "4i", 0.3771, 0, 0.0418]], "relaxed_in": "r²SCAN", "starting_structure": "a calculated one from the Alexandria database"}, "ground_state": {"method": "r²SCAN", "program": "dft", "energy_above_hull_meV_per_atom": 12, "magnetic_order": "antiferromagnetic"}, "notes_on_the_results": {"notes": ["The plasma frequency is 2.78 eV at 2° from c, 2.52 along b and 1.33 at 2° from the normal to the bc plane, with a root mean square of 2.30. On their own k-mesh, these sums have 0.34 states per eV and atom at the Fermi level.", "The resistivity times λ is 27.6 × 10⁻¹⁶ Ω m² at 2° from c, 30.1 along b and 79.8 at 2° from the normal to the bc plane, with a harmonic mean of 36.6."]}, "run_times": {"this_property": ["r²SCAN single point with band energies, 3 runs (14 atoms, 288 k-points, spin-polarised): from 35 s (bands at 72 k-points) to 72 s (bands at 320 k-points) on 16 vCPUs (AMD EPYC), summing to 2.7 min.", "BoltzTraP2, band interpolation and Boltzmann transport, 2 runs (14 atoms, 12 bands): 3 s (72 irreducible k-points) and 4 s (188 irreducible k-points) on 4 vCPUs (AMD EPYC).", "Together these used 44 vCPU-minutes."]}}